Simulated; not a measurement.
{"material": "amorphous SiO₂/largely crystalline HfO₂ with an oxide layer of 50% Ag and 50% Tl", "family": "dipole layers between amorphous silica and largely crystalline hafnia", "design": {"dopant": "Ag", "codopant": "Tl", "share": 50}, "added_cations_1e14_per_cm2": {"Ag": 3.63, "Tl": 3.63}, "method": "Learned potentials made this structure. NEP89 quenched the two films, and PET-MAD relaxed them, and then, with every mass set to 25 u, melted the middle of the stack at 5000 K, held it at 3200 K for 4.5 ps, cooled it to 1400 K in 9 ps and then to 100 K, and relaxed it. r²SCAN at 500 eV (PAW, Γ point, dipole correction) then relaxed it for up to 12 steps, towards 0.12 eV/Å. Atoms tagged 0 stayed where the potentials put them, and those tagged 2 moved as one body. The undoped stacks' and crystalline oxides' values were calculated beforehand in the DFT code, with the same PAW files. A threshold shift is the vacuum step of a blank, which is the same stack with a layer of HfO₂, less this stack's.", "check_against_measurements": "This method missed its check: for six elements, differences between mean shifts were 0.32 V off, where 0.25 was allowed and predicting no change gives 0.44. That supports a large change's direction, and not its size. The other quantities are unchecked. No measured shift was compared for Ag. No measured shift was compared for Tl.", "limits": "There is no silicon channel, gate metal or fixed charge, and the layer was put at the interface by hand. The potentials have no explicit long-range electrostatics. PET-MAD's energies favour large dipoles more than r²SCAN's do, so it probably exaggerates differences between layers. The slab's free faces can set its gap. The melt's height is fixed by an assumed volume for each oxide, which the added thickness mostly repeats.", "note": "This is one small glass. Its step scatters from glass to glass by 0.6 to 1.2 V, depending on the layer, so only the mean of many is a prediction. A state's shares are as the DFT code divides it among the atoms, and another division would give other shares.", "zero_of_the_shifts": "The blank only adds HfO₂ to HfO₂, which should shift nothing, yet its vacuum step lies 0.26 ± 0.05 V from that of the stack with no layer, for an unknown cause. So the zero of these shifts is unsure by about that much, and those from the blank were mostly more negative than the measured ones.", "threshold_shift_of_all_cells_V": {"mean": -0.949, "standard_error": 0.081, "cells": 123, "mean_from_the_stack_with_no_layer": -0.672}, "r2SCAN": {"vacuum_step_hafnia_less_silica_eV": -1.553, "slab_gap_eV": 2.977, "highest_filled_state_shares": {"O": 0.37, "Si": 0.01, "Hf": 0.02, "Ag": 0.53, "Tl": 0.07}, "lowest_empty_state_shares": {"O": 0.38, "Si": 0.0, "Hf": 0.56, "Ag": 0.04, "Tl": 0.02}, "threshold_shift_V": -0.149, "largest_force_left_eV_per_angstrom": 0.116, "dopants": {"Ag": {"effective_coordination_number": 2.62, "oxygen_bond_angstrom": 2.191, "share_of_its_oxygens_on_Si": 0.27, "share_of_its_oxygens_on_Hf": 0.73}, "Tl": {"effective_coordination_number": 4.05, "oxygen_bond_angstrom": 2.779, "share_of_its_oxygens_on_Si": 0.5, "share_of_its_oxygens_on_Hf": 0.56}}, "Si_O_Si_bridges": 46, "oxygens_on_one_Si": 4, "O_O_bonds": 0}, "structure_from_the_learned_potentials": {"cell_angstrom": [10.5, 10.5, 29.0], "elements": "O O O O O Si Si Si Si O Si Si O O O O O O O O Si Si O O Si Si O O O O Si O O Si Si O O Si O O Si Si Si Si O Si O O O O O O Si Si O O O Si O O O O O Si O O O O O Si O O Hf O Hf Hf Hf Hf O O O O O O O O O O O Hf O O O O O O O O O O O O O O Hf Hf Hf O O O O O Hf Hf Hf O O O O O Hf Hf Hf Hf Hf Hf O Hf O Hf Hf O O O O O Hf Hf O O Hf O O O Ag O O Tl Tl Ag Tl Tl O Ag O Ag", "tags": "011010011110010011100101011000111100001111111011100001110000000000111001221111211121211221222121121212211212212121211212122122221122111121222112111111111111", "positions_angstrom": [[1.5, 6.109, 8.707], [0.451, 8.131, 10.039], [1.816, 8.811, 12.284], [9.453, 1.032, 5.38], [9.849, 9.549, 11.96], [4.208, 8.184, 6.385], [9.647, 2.476, 6.175], [9.33, 5.869, 11.561], [0.396, 8.309, 11.67], [3.76, 9.792, 10.851], [6.683, 3.858, 9.341], [3.072, 6.487, 8.574], [7.533, 4.379, 8.076], [9.359, 4.311, 12.06], [8.498, 3.562, 5.762], [2.8, 2.696, 7.699], [1.274, 0.319, 10.782], [10.04, 1.77, 12.128], [5.198, 6.487, 11.948], [9.347, 2.106, 7.738], [7.524, 4.675, 6.49], [9.017, 2.87, 12.803], [7.769, 8.031, 7.819], [2.872, 2.142, 10.033], [6.704, 9.218, 7.849], [0.136, 6.866, 9.068], [7.918, 6.536, 12.014], [3.265, 4.152, 5.615], [8.193, 6.123, 6.106], [9.105, 8.671, 5.579], [2.481, 10.235, 11.76], [5.124, 2.563, 11.524], [9.28, 0.55, 9.874], [6.579, 1.87, 11.262], [9.963, 10.041, 5.892], [0.976, 9.902, 5.372], [5.645, 8.907, 6.664], [2.952, 1.328, 8.564], [6.196, 0.334, 10.972], [2.8, 0.79, 12.905], [6.557, 5.627, 11.982], [3.688, 6.035, 11.492], [10.206, 0.456, 11.19], [4.121, 3.148, 10.363], [9.634, 5.914, 9.951], [2.338, 2.895, 6.143], [7.555, 2.141, 12.519], [3.49, 6.832, 10.096], [6.708, 4.944, 10.514], [3.351, 7.867, 7.738], [0.69, 3.065, 6.01], [9.98, 10.101, 7.514], [4.397, 5.188, 6.253], [5.037, 10.234, 9.978], [5.823, 9.059, 9.21], [3.502, 4.467, 11.014], [5.934, 4.643, 6.05], [2.359, 10.478, 5.987], [3.961, 5.355, 7.822], [3.424, 9.337, 5.565], [2.252, 0.192, 7.619], [2.692, 1.472, 5.393], [4.458, 0.77, 8.828], [8.807, 7.499, 6.712], [10.143, 7.243, 7.575], [4.354, 6.725, 5.638], [10.413, 6.875, 12.275], [7.331, 2.5, 9.956], [5.118, 3.472, 9.103], [9.003, 0.622, 8.295], [7.481, 0.161, 7.866], [2.735, 6.145, 12.756], [3.927, 5.038, 23.199], [5.077, 3.288, 23.624], [7.834, 8.46, 19.504], [5.897, 3.268, 17.722], [2.379, 3.306, 17.166], [0.165, 0.212, 17.926], [10.326, 3.297, 23.628], [0.895, 3.304, 15.972], [4.857, 10.417, 16.293], [1.914, 1.358, 17.778], [2.634, 3.295, 23.575], [9.096, 10.002, 19.04], [5.397, 5.039, 21.81], [9.24, 3.035, 14.367], [9.387, 4.443, 17.862], [5.396, 8.54, 21.807], [10.323, 10.296, 23.623], [5.432, 10.403, 18.106], [7.881, 10.295, 23.573], [7.923, 8.544, 21.616], [5.398, 1.542, 21.805], [7.384, 3.167, 16.297], [2.632, 10.292, 23.57], [9.073, 6.994, 19.039], [9.726, 1.981, 18.59], [2.676, 1.547, 21.615], [6.591, 4.677, 13.266], [2.674, 8.546, 21.611], [2.203, 3.3, 19.61], [5.074, 10.291, 23.62], [5.071, 6.789, 23.622], [6.854, 5.229, 17.774], [5.407, 6.654, 18.026], [1.262, 10.297, 22.097], [2.897, 1.336, 19.547], [7.925, 5.043, 21.618], [10.322, 6.793, 23.624], [6.918, 1.298, 17.87], [7.88, 6.797, 23.573], [6.701, 10.302, 20.02], [6.515, 3.291, 22.098], [8.072, 1.379, 19.488], [1.265, 3.297, 22.099], [1.36, 10.39, 19.99], [6.677, 6.73, 19.985], [7.926, 1.546, 21.617], [7.124, 3.278, 19.701], [7.884, 3.294, 23.575], [2.861, 5.301, 19.485], [3.924, 8.54, 23.196], [9.175, 8.544, 23.201], [8.184, 5.175, 19.25], [6.511, 6.791, 22.099], [9.178, 5.043, 23.202], [2.63, 6.796, 23.566], [3.93, 1.541, 23.199], [1.435, 6.78, 20.037], [9.439, 2.872, 16.475], [6.513, 10.292, 22.098], [0.146, 8.546, 21.811], [3.754, 7.192, 19.06], [4.61, 4.722, 18.712], [1.194, 8.892, 17.771], [4.238, 3.227, 16.375], [9.178, 1.546, 23.202], [2.285, 8.55, 19.425], [0.148, 1.55, 21.812], [2.676, 5.041, 21.613], [1.26, 6.795, 22.095], [6.416, 8.534, 18.036], [3.792, 9.95, 19.211], [0.146, 5.045, 21.809], [3.846, 6.322, 14.489], [9.775, 0.823, 16.295], [4.797, 6.725, 16.243], [7.871, 5.642, 15.198], [1.876, 3.426, 13.262], [3.949, 0.556, 14.577], [2.627, 8.665, 15.576], [7.364, 0.568, 15.039], [2.051, 5.188, 17.69], [0.251, 6.507, 17.61], [4.611, 1.864, 18.704], [5.182, 3.782, 14.553]]}, "structure_after_r2SCAN": {"cell_angstrom": [10.5, 10.5, 29.0], "elements": "O O O O O Si Si Si Si O Si Si O O O O O O O O Si Si O O Si Si O O O O Si O O Si Si O O Si O O Si Si Si Si O Si O O O O O O Si Si O O O Si O O O O O Si O O O O O Si O O Hf O Hf Hf Hf Hf O O O O O O O O O O O Hf O O O O O O O O O O O O O O Hf Hf Hf O O O O O Hf Hf Hf O O O O O Hf Hf Hf Hf Hf Hf O Hf O Hf Hf O O O O O Hf Hf O O Hf O O O Ag O O Tl Tl Ag Tl Tl O Ag O Ag", "tags": "011010011110010011100101011000111100001111111011100001110000000000111001221111211121211221222121121212211212212121211212122122221122111121222112111111111111", "positions_angstrom": [[1.5, 6.109, 8.707], [0.397, 8.126, 10.001], [1.81, 8.741, 12.202], [9.453, 1.032, 5.38], [9.862, 9.538, 11.947], [4.208, 8.184, 6.385], [9.647, 2.476, 6.175], [9.337, 5.823, 11.549], [0.364, 8.274, 11.622], [3.78, 9.743, 10.827], [6.68, 3.847, 9.331], [3.072, 6.487, 8.574], [7.533, 4.379, 8.076], [9.372, 4.267, 12.034], [8.498, 3.562, 5.762], [2.8, 2.696, 7.699], [1.303, 0.266, 10.727], [10.123, 1.754, 12.057], [5.234, 6.452, 11.952], [9.347, 2.106, 7.738], [7.524, 4.675, 6.49], [9.07, 2.812, 12.749], [7.769, 8.031, 7.819], [2.879, 2.142, 10.036], [6.704, 9.218, 7.849], [0.121, 6.837, 9.056], [7.935, 6.493, 12.021], [3.265, 4.152, 5.615], [8.193, 6.123, 6.106], [9.105, 8.671, 5.579], [2.491, 10.166, 11.708], [5.152, 2.531, 11.513], [9.279, 0.526, 9.868], [6.606, 1.837, 11.24], [9.963, 10.041, 5.892], [0.976, 9.902, 5.372], [5.645, 8.907, 6.664], [2.952, 1.328, 8.564], [6.21, 0.306, 10.948], [2.815, 0.636, 12.926], [6.582, 5.573, 11.976], [3.714, 6.037, 11.497], [10.239, 0.423, 11.15], [4.131, 3.146, 10.377], [9.636, 5.874, 9.938], [2.338, 2.895, 6.143], [7.621, 2.061, 12.474], [3.509, 6.819, 10.092], [6.724, 4.94, 10.488], [3.351, 7.867, 7.738], [0.69, 3.065, 6.01], [9.98, 10.101, 7.514], [4.397, 5.188, 6.253], [5.045, 10.22, 9.959], [5.823, 9.04, 9.199], [3.544, 4.466, 11.048], [5.934, 4.643, 6.05], [2.359, 10.478, 5.987], [3.961, 5.355, 7.822], [3.424, 9.337, 5.565], [2.252, 0.192, 7.619], [2.692, 1.472, 5.393], [4.458, 0.77, 8.828], [8.807, 7.499, 6.712], [10.143, 7.243, 7.575], [4.354, 6.725, 5.638], [10.418, 6.846, 12.249], [7.332, 2.482, 9.929], [5.114, 3.463, 9.104], [9.003, 0.622, 8.295], [7.481, 0.161, 7.866], [2.759, 6.236, 12.754], [4.005, 3.963, 22.852], [5.155, 2.212, 23.277], [7.946, 7.411, 19.163], [6.006, 2.197, 17.401], [2.542, 2.209, 16.857], [0.212, -0.791, 17.527], [10.405, 2.221, 23.281], [1.075, 2.166, 15.652], [4.961, 9.34, 15.934], [2.004, 0.258, 17.43], [2.713, 2.219, 23.227], [9.158, 8.943, 18.64], [5.476, 3.963, 21.463], [9.369, 2.922, 14.303], [9.565, 3.429, 17.616], [5.475, 7.465, 21.46], [10.402, 9.22, 23.276], [5.506, 9.306, 17.749], [7.96, 9.219, 23.226], [8.002, 7.468, 21.269], [5.476, 0.466, 21.458], [7.488, 2.054, 15.999], [2.71, 9.216, 23.223], [9.178, 5.921, 18.8], [9.807, 0.931, 18.301], [2.754, 0.471, 21.268], [6.629, 4.563, 13.209], [2.753, 7.47, 21.264], [2.308, 2.224, 19.216], [5.152, 9.215, 23.273], [5.15, 5.713, 23.275], [6.998, 4.121, 17.512], [5.535, 5.556, 17.776], [1.341, 9.221, 21.75], [2.974, 0.236, 19.2], [8.004, 3.967, 21.271], [10.401, 5.718, 23.277], [6.98, 0.205, 17.543], [7.959, 5.722, 23.226], [6.781, 9.221, 19.69], [6.594, 2.215, 21.751], [8.141, 0.298, 19.143], [1.344, 2.222, 21.752], [1.426, 9.318, 19.648], [6.751, 5.666, 19.65], [8.005, 0.471, 21.27], [7.199, 2.19, 19.396], [7.962, 2.219, 23.228], [2.908, 4.248, 19.105], [4.003, 7.464, 22.849], [9.253, 7.468, 22.854], [8.3, 4.113, 18.986], [6.59, 5.715, 21.752], [9.256, 3.968, 22.855], [2.709, 5.72, 23.219], [4.008, 0.465, 22.852], [1.515, 5.716, 19.687], [9.543, 1.997, 16.182], [6.592, 9.216, 21.751], [0.225, 7.47, 21.464], [3.782, 6.13, 18.585], [4.697, 3.664, 18.398], [1.195, 7.845, 17.414], [4.393, 2.195, 16.024], [9.257, 0.47, 22.855], [2.318, 7.488, 19.023], [0.226, 0.474, 21.464], [2.754, 3.965, 21.266], [1.339, 5.719, 21.748], [6.514, 7.459, 17.713], [3.858, 8.866, 18.859], [0.225, 3.969, 21.462], [3.979, 5.72, 14.394], [9.836, -0.083, 15.925], [5.325, 5.52, 15.886], [7.919, 5.356, 15.16], [1.947, 3.034, 13.319], [4.001, -0.08, 14.481], [2.307, 8.024, 14.792], [7.381, -0.288, 14.694], [2.138, 4.104, 17.31], [0.307, 5.544, 17.115], [4.664, 0.788, 18.325], [5.357, 3.2, 14.341]]}, "run_times": ["melt and quench of 2 cells with the learned potential PET-MAD, 64 runs (156 atoms): 1,989 to 6,281 s each on 4 vCPUs (AMD EPYC, Intel Xeon).", "r²SCAN relaxation, 124 runs (156 atoms): 122 to 889 s each on 16 vCPUs (AMD EPYC, Intel Xeon).", "HSE06 single point, 4 runs (156 atoms): 450 to 810 s each on 16 vCPUs (AMD EPYC, Intel Xeon)."]}